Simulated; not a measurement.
{"formula": "SnIrO4", "space_group": "Cmmm", "property": "a calculation that gave no result", "of": {"calculation": "magnetocrystalline anisotropy", "settings": {"functional": "r2SCAN", "self-consistent": false}}, "method": {"name": "magnetocrystalline anisotropy, for the crystal as relaxed in r²SCAN", "program": "dft"}, "notes": ["The remaining notes are on the crystal's structure and ground state.", "Without a U, r²SCAN can turn an insulating oxide or halide with moments into a metal.", "The magnetic orders were compared without spin–orbit coupling, which is strong on Ir, and can change which is lowest.", "r²SCAN can give a metal moments that are too large, or that the real one lacks, and can choose the wrong order."], "structure": {"cell": {"a": 6.565, "b": 6.562, "c": 3.196}, "sites": [["Sn", "2a", 0, 0, 0], ["Ir", "2c", 0.5, 0, 0.5], ["O", "4g", 0.3161, 0, 0], ["O", "4j", 0, 0.1966, 0.5]], "relaxed_in": "r²SCAN", "starting_structure": "a calculated one from the Open Quantum Materials Database"}, "ground_state": {"method": "r²SCAN", "program": "dft", "energy_above_hull_meV_per_atom": 94, "magnetic_order": "antiferromagnetic"}, "notes_on_the_results": {"notes": ["The anisotropy is not settled, since the spins' response to spin–orbit coupling could not be solved.", "The remaining notes are on the crystal's structure and ground state.", "Spin–orbit coupling takes the ground state's density of states at the Fermi level from 0.14 to 0.25 per eV per atom."]}, "run_times": {"this_calculation": ["r²SCAN single point with force-theorem magnetic anisotropy, stopped by an error (12 atoms, 256 k-points, spin-polarised): 31 s on 16 vCPUs (AMD EPYC)."]}}